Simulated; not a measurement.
{"formula": "CsSnAs", "space_group": "C2/m", "property": "Bader charges", "method": {"name": "r²SCAN+rVV10, with Bader's analysis of the density", "program": "our DFT code", "known_error": "In our tests on over 100 crystals, our DFT code's and VASP's mean charges of an element differed by 0.01 e in the median, and by about 0.3 e at most, in perchlorates, where our DFT code's match a calculation with all the electrons."}, "notes": ["A Bader charge is not an oxidation state: in a salt it's usually smaller, and in an alloy it also counts how the atoms share the space.", "Our own script averages the atoms' charges, and gives any maximum of the density on a bond between two like atoms of a non-metal or metalloid to those atoms.", "The values leave out spin–orbit coupling."], "caution": "The crystal's structure or ground state is in some doubt; see the notes after the results.", "structure": {"cell": {"a": 12.729, "b": 4.106, "c": 9.792, "beta": 127.4}, "sites": [["Cs", "4i", 0.0739, 0, 0.381], ["Sn", "4i", 0.3691, 0, 0.9831], ["As", "4i", 0.2784, 0, 0.2209]], "relaxed_in": "r²SCAN+rVV10", "starting_structure": "a calculated one from the Alexandria database"}, "values": {"mean_charges_e": {"Cs": 0.7, "Sn": 0.35, "As": -1.05}, "mean_basin_volumes_Å3": {"Cs": 36.3, "Sn": 29.8, "As": 35.5}}, "ground_state": {"method": "r²SCAN+rVV10", "program": "our DFT code", "energy_above_hull_meV_per_atom": 32, "magnetic_order": "none"}, "notes_on_the_results": {"notes": ["The remaining notes are on the crystal's structure and ground state.", "Started from a learned potential's guess instead, DFT relaxes the crystal into another form, with space group C2/m and 35.72 Å³ per atom, which is 35 meV per atom lower.", "The crystal lies 32 meV per atom above another structure of this formula, one built by analogy with a form of CsBaAs, in space group Pnma.", "In r²SCAN+rVV10, a gap as narrow as this crystal's is often half the real one, or less."]}, "run_times": {"this_property": ["Our DFT code, r²SCAN+rVV10 single point with Bader charges (6 atoms, 200 k-points): 30 s on 4 vCPUs (Intel Xeon)."]}}